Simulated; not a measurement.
{"formula": "InP", "space_group": "F-43m", "property": "point defect", "of": {"defect": "Mo on In's site"}, "method": {"name": "HSE06 supercell at one k-point, with the atoms relaxed from where r²SCAN+rVV10 left them after a search in PBEsol, and corrected for its size", "program": "VASP 6.6.1, with our DFT code for the band gap and the permittivities, our DFT code for the step to the valence-band top, and pydefect 0.10.1 for the correction", "known_error": "Twelve levels of V to Ni in five semiconductors, none an oxide or halide, lay 0.2 eV too near the valence band on average and up to 0.75; those tests had no relaxation in the hybrid and no 4d or 5d guest. This method failed a later check on impurities of many sorts, though it would have passed without the cases in Ge. It missed 11 of 52 measured levels, and we allowed at most a fifth. With each missed one put at a band edge, it was off by 17% of the gap on average, and a guess of mid-gap by 24%. That leaves out 54 more, which it hadn't settled or hadn't been run for. Of the 33 in hosts other than Ge it missed 2, and was off by 9%, against that guess's 24%. Any check of this hybrid's levels against measurement, here or in the notes, used r²SCAN's step from the supercell's highest filled level to the valence-band top. None was repeated with the hybrid's own step, which is used here. That step is calculated in our DFT code, and is taken to be the same in VASP."}, "notes": ["Charges from +3 to −3 were calculated, in a supercell of 54 atoms whose images lie 12.5 Å apart. There, at one mean-value k-point, away from Γ, VASP relaxed 29 defect structures with PBEsol, and then, with r²SCAN+rVV10, the best at each charge that the defect held. A relaxation stops, often at its first step in the second functional, once it is predicted to gain under 4 meV more in the first or 8 meV in the second, and that gain is counted. One that runs out of steps may have up to 50 meV left. The size correction (after Kumagai and Oba) uses a static permittivity of 12.5.", "Where Mo has a partly filled d or f shell, its levels are less sure, since its starting structures and spins come from semilocal functionals, and a hybrid too can misplace such a shell.", "Each charge's spin was chosen at a k-point that splits degenerate levels, and in PBEsol unless another came close there, so a higher one may be the true one. Only the nearest neighbours are listed, so longer bonds may be left out."], "caution": "Some of these results are doubtful; see the notes after them.", "structure": {"cell": {"a": 5.886}, "sites": [["In", "4a", 0, 0, 0], ["P", "4c", 0.25, 0.25, 0.25]], "relaxed_in": "r²SCAN+rVV10", "starting_structure": "a measured one from the Crystallography Open Database"}, "values": {"host_band_gap_eV": 1.42, "stable_charges": [1, 0], "transition_levels": [{"charges": "+1/0", "above_valence_band_eV": 0.98, "below_conduction_band_eV": 0.44}], "capture_of_a_carrier": {"charge_before": 0, "captures": "hole", "zero_phonon_line_eV": 0.98, "relaxation_energy_eV": 0.13, "mean_phonon_energy_meV": null, "huang_rhys_factor": null, "classical_barrier_to_nonradiative_capture_eV": null, "emission_peak_if_radiative_eV": 0.85, "emission_width_at_300_K_eV": 0.19}}, "ground_state": {"method": "r²SCAN+rVV10", "program": "our DFT code", "energy_above_hull_meV_per_atom": 0, "magnetic_order": "none"}, "notes_on_the_results": {"notes": ["VASP then relaxed the perfect cell and seven of the defect's structures in HSE06, on the same lattice but without dispersion forces. The perfect cell's atoms hardly moved. The valence-band top is the perfect cell's highest level, moved by HSE06's own step from its k-point to the true top, and the gap of 1.4 eV is HSE06's by our DFT code. The step from the perfect cell's highest filled level to the valence-band top is 0.14 eV, by two HSE06 runs in our DFT code on r²SCAN+rVV10's structures: the perfect supercell at its one k-point, and the crystal's own cell on a k-mesh. Having only one k-point shifts that level, usually downwards through the exact exchange, and counting the step from it cancels that error.", "With r²SCAN+rVV10, VASP also ran the states that are stable or nearly so in a larger supercell, of 128 atoms whose images lie 16.6 Å apart, but at a charge of +2, a carrier that was held in the first cell didn't stay localised there. So they all keep the first cell's energies, of which that state's is less sure than usual.", "As the Fermi level rises through the gap, the defect's charge goes from +1 to 0. (+1/0) lies 0.98 eV above the valence-band top and 0.44 eV below the conduction-band bottom. No negative state was found to be stable in the gap (though the crossing (0/−1) lies only 0.02 eV inside the conduction band).", "Counting from the valence-band top, the study from r²SCAN+rVV10's energies, in the same gap, has (+1/0) at 1.03 eV; (0/−1) at 1.39 eV.", "At a charge of +1, with two unpaired electrons and 81% of the atoms' spin on one Mo, it has 4 P at 2.39 Å, where In had 4 P at 2.55 Å. At a charge of 0, with one unpaired electron and 82% of the atoms' spin on one Mo, it has 4 P at 2.39 Å, where In had 4 P at 2.55 Å.", "The defect's own relaxation in HSE06 gained 0.02 eV at +3, 0.01 eV at +2, 0.00 eV at +1, 0.01 eV at 0, 0.01 eV at −1, 0.01 eV at −2 and 0.01 eV at −3.", "At a charge of 0 the defect can capture a hole from the valence-band top, which frees 0.98 eV. The atoms then move, by 1.6 amu^½ Å in mass-weighted distance, and give 0.13 eV to phonons, so the emission peaks at 0.85 eV. Of that relaxation, 0.05 eV is the correction for the cell's size, mostly for the ions' polarisation beyond it. The motion and its forces are only those within the cell. They relax too little within the cell for the phonons' energy to be told from noise, but by a classical estimate the band is 0.19 eV wide at half its height at 300 K. As it came, that energy is 23 meV, for a Huang–Rhys factor of 5.7, which is only for information. The two states' parabolas cross 1.4 eV up, which is the classical barrier to capture without light. Any error in HSE06's gap passes into these energies. This isn't the light of a transition within Mo's own d or f shells, which wasn't calculated. With so little relaxation the barrier can't be told from noise either. In our one test, HSE06 put the emission of C in GaN 0.6 eV too low.", "In r²SCAN another spin lay about as low at a charge of 0. The hybrid may not have been run with that spin, so such a charge may be more stable than it seems here.", "The remaining notes are on the crystal's structure and ground state.", "At its size, the gap in r²SCAN+rVV10 is typically 20 to 40% too narrow, by our tests, and can be under half the real one."]}, "run_times": {"this_property": ["Our DFT code, r²SCAN single point, 2 runs (2 atoms): 2 s (6×6×6 k-mesh) and 3 s (9×9×9 k-mesh) on 4 vCPUs (Intel Xeon).", "Our DFT code, r²SCAN single point with band energies, 3 runs (2 atoms): from 4 s (7×7×7 k-mesh, bands at 4 k-points) to 7 s (6×6×6 k-mesh, bands at 45 k-points) on 4 vCPUs, summing to 17 s.", "Our DFT code, HSE06 single point with band energies (2 atoms, 7×7×7 k-mesh, bands at 2 k-points): 11 s on 16 vCPUs (AMD EPYC).", "Our DFT code, r²SCAN DFPT Γ-point phonons, permittivity and Born charges with their ground state (2 atoms, 432 k-points, 2,000-point k-mesh for the density and further k-points of its own for the field's response): 14 s on 4 vCPUs (AMD EPYC).", "pydefect, finite-size charge corrections, 45 runs: 1 to 3 s each on 4 vCPUs (AMD EPYC), summing to 1.7 min.", "Our DFT code, HSE06 single point of the perfect supercell for the step to the valence-band top (54 atoms, 1 k-point): 25 s on 16 vCPUs (Intel Xeon).", "Our DFT code, HSE06 single point with band edges for the step to the valence-band top (2 atoms, 576 k-points): 11 s on 16 vCPUs (Intel Xeon).", "Its runs, timed or not, include those on the perfect crystal, and the semilocal search for the defect's structures."]}}